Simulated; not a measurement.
{"formula": "Mn4(C2O4)(PO4)2·2H2O", "space_group": "P2_1/c", "property": "altermagnetism and spin splitting", "method": {"name": "r²SCAN+U+rVV10 (U = 1.7 eV on Mn)", "program": "dft", "known_error": "Its classing of a given order agreed with a second analysis for all 137 antiferromagnets in our tests, so it is as sure as the calculated order and structure."}, "notes": ["These values belong to the calculated collinear order, which may well not be the real one, and another order would have others.", "The remaining notes are on the crystal's structure and ground state.", "In our tests on oxides of divalent Mn or Ni, the gap in r²SCAN with a U was mostly too narrow, by up to 1.8 eV.", "r²SCAN+U+rVV10 can choose the wrong magnetic order, or give one to a crystal that really has none."], "structure": {"cell": {"a": 10.164, "b": 6.499, "c": 10.058, "beta": 116.35}, "sites": [["Mn", "4e", 0.1154, 0.1473, 0.4726], ["Mn", "4e", 0.2357, 0.522, 0.7319], ["H", "4e", 0.2589, 0.0288, 0.7706], ["H", "4e", 0.3754, 0.1187, 0.7233], ["C", "4e", 0.4585, 0.0459, 0.5417], ["P", "4e", 0.1038, 0.6515, 0.3946], ["O", "4e", 0.0436, 0.0967, 0.2383], ["O", "4e", 0.0794, 0.673, 0.9857], ["O", "4e", 0.1595, 0.0341, 0.0026], ["O", "4e", 0.216, 0.7034, 0.3371], ["O", "4e", 0.2774, 0.1435, 0.7164], ["O", "4e", 0.3276, 0.0946, 0.4626], ["O", "4e", 0.473, 0.5645, 0.8199]], "relaxed_in": "r²SCAN+U+rVV10 (U = 1.7 eV on Mn)", "starting_structure": "a measured one from the Crystallography Open Database"}, "values": {"is_altermagnet": false, "largest_spin_moment_within_a_sphere_μB": 4.22, "best_other_order_less_best_altermagnet_meV_per_magnetic_atom": -1.5}, "ground_state": {"method": "r²SCAN+U+rVV10", "program": "dft", "energy_above_hull_meV_per_atom": 39, "magnetic_order": "antiferromagnetic"}, "notes_on_the_results": {"notes": ["In the calculated order, spins are opposed in all of the Mn1–Mn1 pairs at 3.26 Å and in all of the Mn1–Mn2 pairs at 3.35 Å. An element's sites are numbered as they come in the structure. The real crystal's pattern can be another.", "It isn't an altermagnet, since an inversion takes one spin's atoms to the other's, which makes the two spins' bands the same at every k-point. Of the orders that were searched, the best altermagnet lies 1.5 meV per Mn higher. That compares the best order of each sort on the structure and k-points of the search's rougher runs, and so leaves out what each gains by relaxing."]}}